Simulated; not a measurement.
{"formula": "Ti5Sn", "space_group": "P-62m", "property": "plasma frequency and Fermi velocity", "method": {"name": "r²SCAN", "program": "The DFT code and BoltzTraP2 26.3.1", "known_error": "In our tests on 28 metals, its plasma frequencies missed the measured ones by 13% in the median and were mostly too high, most of all in the magnets Fe and FeSn, at 1.7 and 2.6 times the measured."}, "notes": ["BoltzTraP2 interpolated the bands from 168 irreducible k-points. The sums over the Fermi surface are at 300 K, without spin–orbit coupling. The plasma frequency is Drude's, unscreened. All electrons are taken to have one mean free path λ, which isn't calculated. Correlations that make electrons heavier are left out.", "These are the figures of the magnetic order that is given, and can change much with that order."], "caution": "The crystal's structure or ground state is in some doubt; see the notes after the results.", "values": {"plasma_frequency_eV": 2.69, "rms_fermi_velocity_1e5_m_per_s": 2.26, "resistivity_times_mean_free_path_1e-16_ohm_m2": 16.6, "lowest_plasma_frequency_eV": 2.12, "highest_plasma_frequency_eV": 3.56, "resistivity_times_mean_free_path_along_best_axis_1e-16_ohm_m2": 9.38, "resistivity_times_mean_free_path_along_worst_axis_1e-16_ohm_m2": 26.8, "spin_polarisation_of_current_percent": -16}, "structure": {"cell": {"a": 5.09, "c": 4.776}, "sites": [["Ti", "2c", "1/3", "2/3", 0], ["Ti", "3g", 0.3245, 0, 0.5], ["Sn", "1a", 0, 0, 0]], "relaxed_in": "r²SCAN", "starting_structure": "a calculated one from the Open Quantum Materials Database"}, "ground_state": {"method": "r²SCAN", "program": "dft", "energy_above_hull_meV_per_atom": 75, "magnetic_order": "ferrimagnetic", "kind_of_order_is_decided_in_this_method": false}, "notes_on_the_results": {"notes": ["The plasma frequency is 2.12 eV in the ab plane and 3.56 along c, with a root mean square of 2.69.", "The resistivity times λ is 26.8 × 10⁻¹⁶ Ω m² in the ab plane and 9.38 along c, with a harmonic mean of 16.6.", "The mean plasma frequency is 1.75 eV for the majority spin and 2.04 eV for the minority spin, which add in squares. In these sums the two spins have 0.38 and 0.58 states per eV and atom, with root-mean-square velocities of 2.34 and 2.21 × 10⁵ m/s. With one relaxation time, the current's spin polarisation is 16%, in favour of the minority spin.", "The remaining notes are on the crystal's structure and ground state.", "Another structure of this formula, one from Alexandria in space group Cmmm, lies 55 meV per atom below the crystal.", "The magnetic order is undecided, since the lowest states are too close to rank with confidence. DFT often gives a metal weak moments that the real one lacks, so this one's may not be real."]}, "run_times": {"this_property": ["r²SCAN single point with band energies (6 atoms, 1,100 k-points, bands at 72 k-points, spin-polarised): 96 s on 4 vCPUs (Intel Xeon).", "r²SCAN single point with band energies, 2 runs (6 atoms, 1,100 k-points, spin-polarised): 24 s (bands at 168 k-points) and 45 s (bands at 320 k-points) on 16 vCPUs (Intel Xeon).", "BoltzTraP2, band interpolation and Boltzmann transport, 2 runs (6 atoms): 6 s (11 bands, 72 irreducible k-points) and 6 s (12 bands, 168 irreducible k-points) on 4 vCPUs (AMD EPYC).", "Together these used 26 vCPU-minutes."]}}